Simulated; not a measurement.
{"material": "amorphous Ta₅₉Nb₄₁ oxide", "family": "optical oxide films and glasses", "design": {"base": "Ta", "second": "Nb", "second_percent": 41, "third": null, "third_percent": 0, "fourth": null, "fourth_percent": 0}, "nominal_atomic_percent": {"Nb": 11.71, "O": 71.43, "Ta": 16.86}, "method": "The learned potential PET-MAD-S 1.6 cooled 6 melts of about 98 atoms (starting temperature 4100 to 4300 K) at 89 to 95 K/ps, with its pressure corrected to DFT's, to 45% of their starting temperature, and then to 300 K in a few ps. r²SCAN+rVV10 then relaxed each glass's atoms and volume at 0 K. Springs kept the hot anions from pairing. So fast a quench leaves more disorder than a real glass has, and the composition may really crystallise or unmix. VASP then calculated the cells in r²SCAN+rVV10 at one k-point, without spin. A learned potential proposes how the ions follow a strain or a field, and directions in which it slides are pinned. That can leave one cell's modulus a fifth too high. The moduli are Voigt's averages, an upper bound. Neighbours are counted within 1.32 times the cation's usual distance to its three nearest anions, and their means are over the cations. The mean bond length averages each kind of bond's median. The formation energy is from the elements' crystals and molecules, with no correction. The electrons' responses are plain r²SCAN's. The spectrum is of independent electrons on a finer mesh, with the empty bands raised by HSE06's shift. Tauc's line is fitted where α is 30,000 to 200,000 per cm, and no gap is given where it ends well below the cells' lowest transitions. The index is at 633 nm, from ε∞ in a finite field, with that spectrum's dispersion.", "check_against_measurements": {"summary": "Against measurements on dense films and bulk glasses of oxides and oxynitrides, this method's mean error, and its root-mean-square error in a change, were: density 1% low and 5% (45 cases); Young's modulus 18% low and 21% (29 cases); index 1% high and 3% (34 cases); dielectric constant κ 3% low and 37% (76 cases); Tauc gap 13% low and 23% (31 cases, and 1 with no value). Over amorphous materials of all sorts, they were 1% high and 2% for 50 bond lengths, and 1% high and 13% for 53 coordination numbers. No formation energy or thermal conductivity was compared.", "properties": {"density": {"bar": "met", "least_change_taken_as_resolved": "12%"}, "Young's modulus": {"bar": "missed, with an error in a change of 21% (23% among films), against a bar of 11% and 64% for predicting no change", "least_change_taken_as_resolved": "26%"}, "refractive index": {"bar": "missed, with an error in a change of 4.1% among films, against a bar of 3.5% and 19% for predicting no change", "least_change_taken_as_resolved": "7%"}, "dielectric constant κ": {"bar": "missed, with an error in a change of 37% (45% among films), against a bar of 15% and 90% for predicting no change", "least_change_taken_as_resolved": "57%"}, "Tauc gap": {"bar": "missed, with an error in a change of 23%, against a bar of 9% and 39% for predicting no change", "least_change_taken_as_resolved": "26%"}, "mean bond length": {"bar": "missed, with an error in a change of 2.7% among films, against a bar of 2% and 22% for predicting no change", "least_change_taken_as_resolved": "4%"}, "mean coordination number": {"bar": "missed, with an error in a change of 13% (15% among films), against a bar of 10% and 69% for predicting no change", "least_change_taken_as_resolved": "17%"}}}, "density_g_per_cm3": {"mean": 6.004, "standard_error": 0.081, "cells": 6}, "youngs_modulus_gpa": {"mean": 74.779, "standard_error": 1.986, "cells": 6}, "refractive_index": {"mean": 2.114, "standard_error": 0.02, "cells": 4}, "static_dielectric_constant": {"mean": 20.484, "standard_error": 0.961, "cells": 4}, "tauc_gap_ev": {"mean": 4.339, "standard_error": 0.034, "cells": 4}, "mean_coordination": {"mean": 5.524, "standard_error": 0.029, "cells": 6}, "mean_bond_length_angstrom": {"mean": 1.949, "standard_error": 0.004, "cells": 6}, "formation_energy_ev_per_atom": {"mean": -2.943, "standard_error": 0.004, "cells": 6}, "neighbours": {"Nb": {"O": {"number": 5.464, "median_distance_angstrom": 1.947}}, "O": {"Nb": {"number": 0.898, "median_distance_angstrom": 1.947}, "Ta": {"number": 1.312, "median_distance_angstrom": 1.95}}, "Ta": {"O": {"number": 5.566, "median_distance_angstrom": 1.95}}}, "spectrum": {"note": "Near and below the gap it includes the defect states that so fast a quench leaves.", "photon_energy_ev": [3.3, 3.8, 4.3, 4.8, 5.3, 5.8, 6.3, 6.8, 7.3], "epsilon_2": [0.0, 0.0, 0.022, 0.71, 2.65, 4.751, 5.669, 5.605, 5.086]}, "notes_on_the_results": {"remarks": ["HSE06's highest filled and lowest empty levels at Γ, which may be a defect's, lie 4.25, 4.46, 4.31, 4.48 eV apart in the cells. It puts the six levels on each side of the gap 1.06 eV further apart, on average, than r²SCAN does.", "Tauc's line is fitted to the cells' mean r²SCAN spectrum of independent electrons, raised by that much, where α is 30,000 to 200,000 cm⁻¹. α first reaches 10,000 cm⁻¹ at 4.55 eV and 100,000 cm⁻¹ at 4.95 eV.", "The cells' own indices are 2.172, 2.084, 2.089, 2.110, and those cells' mean density is 6.005 g/cm³."]}, "run_times": ["melt and quench on the learned potential PET-MAD-S 1.6, 6 runs (98 atoms): 3,886 to 10,199 s each on 4 vCPUs (AMD EPYC, Intel Xeon).", "r²SCAN+rVV10 relaxation in VASP, 6 runs (98 atoms): 433 to 1,427 s each on 16 vCPUs (AMD EPYC, Intel Xeon).", "r²SCAN response to a field in VASP, 4 runs (98 atoms): 1,511 to 2,374 s each on 16 vCPUs (AMD EPYC, Intel Xeon).", "r²SCAN+rVV10 force constants in VASP, 4 runs (98 atoms): 533 to 854 s each on 16 vCPUs (AMD EPYC, Intel Xeon).", "r²SCAN+rVV10 elastic constants in VASP, 6 runs (98 atoms): 899 to 1,045 s each on 16 vCPUs (AMD EPYC, Intel Xeon).", "HSE06 levels in VASP, 4 runs (98 atoms): 208 to 426 s each on 16 vCPUs (AMD EPYC, Intel Xeon).", "r²SCAN optical spectrum in VASP, 4 runs (98 atoms): 503 to 952 s each on 16 vCPUs (AMD EPYC, Intel Xeon).", "r²SCAN response to a field in VASP (again, by damped steps, as the Born charges had missed their sum rule), 2 runs (98 atoms): 3,010 to 3,708 s each on 16 vCPUs (Intel Xeon)."]}